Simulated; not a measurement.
{"material": "amorphous HfSiO₄", "defect": "Si in place of Hf", "method": "These results are calculated by density functional theory, in the hybrid HSE06 unless a key names another functional. The film is modelled by 6 periodic cells, with no surface, which were chosen from 8 for a low energy, a wide gap and few dangling bonds. First the learned potential PET-MAD-S 1.6 quenched them from the melt at about 70 K/ps, with springs to keep hot anions from pairing. r²SCAN then aged each by keeping whichever of over 100 local disturbances lowered it, and r²SCAN+rVV10 relaxed it to zero stress. Plain r²SCAN then relaxed its atoms once more. Each site is a random Hf atom of a cell. The film only relaxes about the defect, and isn't melted or annealed with it, so an impurity that was there during growth may be bonded otherwise. Our plane-wave PAW DFT code relaxed each charge at fixed volume and spin, first in r²SCAN (500 eV) from distorted starts and from the neighbouring charges' structures, and then in HSE06 (450 eV) from the best of those, at Γ. Spin–orbit coupling and zero-point motion are left out. Charged cells have Kumagai and Oba's correction, and vertical levels that of Gake et al., both in our own code, with the film's dielectric constants from perturbation theory in r²SCAN, at Γ in one to three of its cells.", "known_error": "In our tests, mostly on vacancies, H and main-group guests in oxides and nitrides, a site's thermodynamic level in HSE06 moved by 0.05 eV in VASP at the same structures (root mean square), by 0.2 in a cell four times as large, and by 0.2 with 60% more starts, which moved a mean of six sites by 0.1. Most hardly moved, and a few by 1 eV or more. Those starts moved HSE06's vertical levels by 0.4 eV, and formation energies in both HSE06 and r²SCAN by 0.2, apart from two sites in Si₃N₄. Where we compared them, HSE06's gaps of such cells lay from about 1.5 eV under measured ones (SiO₂ and AlN) to about 1 over (Nb₂O₅), so whether a level near an edge is in a real film's gap isn't settled.", "check_against_measurements": "In HSE06, eleven vertical levels in amorphous oxides were 0.9 eV from measured absorption, photoemission and detrapping energies (root mean square), which misses our bar of 0.6, though an absorption also has the attraction that these leave out. The error in a change was 1.2 eV, against 2.1 for predicting none. HSE06's thermodynamic levels in two silicate glasses failed against redox potentials in melts: under 80% of pairs were in order, and changes were worse than predicting none. A melt compensates each charge and these cells don't, and the errors follow the defect's charge, by about 1 eV for each unit.", "definitions": "A level is the Fermi level at which two relaxed charges are equal in energy, whatever barrier lies between them. A vertical level keeps the atoms of its first charge, and has no attraction between electron and hole. Each method's edges are its own highest filled and lowest empty levels of the same cell with nothing added. They can be tail states, and they and the film's own traps can lie on the miscoordinated atoms that a fast quench leaves. U is the level at which a charge gains an electron less that at which it loses one. It is given only at sites where every carrier is on or beside the defect, and the spin on the Si changes in both steps with no bond between anions made or broken, so its mean needn't be the difference of the mean levels. A carrier counts as spread if under about half of it lies in a sphere of 15 atoms' volume. So small a cell can't hold a shallow, hydrogen-like state. A state with no unpaired electron is spin-restricted. Each method has its own state of each charge, which is the lowest that it found, except that one with a spread carrier has to be 0.7 eV lower to count, and one with a carrier trapped elsewhere 0.5 eV. Charges that weren't tried can be lower, as the film itself can trap further carriers. A bond is any contact within 0.45 Å of the covalent radii's sum that no third atom bridges at over 80°. Formation energies have the Fermi level at the method's own valence edge, and exchange atoms with Si and hcp Hf. They leave out what the glass itself gained, where undoing the defect shows a gain. If the Si held all the change, its formal valence would be the charge plus 4. An atom's spin or share is that in its Voronoi cell.", "charges_tried": ["+1", "0", "−1", "−2"], "site": "3 of 6", "place_angstrom": [9.3, 8.92, 10.45], "bonds_of_the_Hf_that_was_there_in_r2scan": "O at 1.94, O at 2.03, O at 2.08, O at 2.09, O at 2.20, O at 2.49 Å", "the_host_cells_atoms_by_number_of_bonds_in_r2scan": {"Hf": {"5": 3, "6": 9, "7": 6}, "O": {"2": 35, "3": 35, "4": 2}, "Si": {"4": 18}}, "structure_before_relaxing_made_from_the_r2scan_host": {"lattice_angstrom": [[11.518, -0.113, 0.34], [-0.113, 11.461, 0.199], [0.34, 0.199, 11.289]], "positions_angstrom": {"Hf1": [7.66, 9.2, 2.18], "Hf2": [6.88, 6.23, 3.73], "Hf3": [9.66, 10.24, 7.6], "Hf4": [7.88, 3.55, 4.8], "Hf5": [10.28, 5.76, 9.98], "Hf6": [1.87, 8.16, 2.47], "Hf7": [10.61, 1.58, 5.61], "Hf8": [7.27, 6.75, 11.38], "Hf9": [7.3, 0.22, 5.04], "Hf10": [2.53, 3.62, 5.85], "Hf11": [1.2, 1.51, 1.29], "Hf12": [2.42, 6.29, 8.42], "Hf13": [11.29, 7.45, 7.28], "Hf14": [5.84, 5.38, 6.86], "Hf15": [1.48, 0.86, 7.5], "Hf16": [9.59, 0.59, 2.69], "Hf17": [4.98, 1.98, 6.75], "O18": [6.54, 9.59, 6.0], "O19": [5.34, 0.03, 6.17], "O20": [5.98, 5.49, 8.83], "O21": [7.21, 1.67, 10.68], "O22": [5.86, 9.75, 2.57], "O23": [10.62, 7.07, 11.47], "O24": [10.53, 7.1, 2.91], "O25": [0.44, 6.56, 8.76], "O26": [6.72, 6.99, 5.91], "O27": [11.37, 9.42, 6.47], "O28": [9.76, 3.47, 5.84], "O29": [6.53, 2.09, 5.36], "O30": [7.47, 4.14, 2.76], "O31": [2.27, 10.68, 8.38], "O32": [4.5, 3.94, 6.6], "O33": [4.78, 9.69, 8.24], "O34": [9.92, 5.5, 7.9], "O35": [4.1, 11.14, 3.84], "O36": [10.92, 6.75, 5.5], "O37": [9.6, 9.0, 1.24], "O38": [0.94, 3.48, 1.36], "O39": [8.79, 10.44, 9.35], "O40": [4.07, 6.64, 6.83], "O41": [8.59, 7.06, 9.86], "O42": [3.47, 5.2, 9.66], "O43": [3.64, 10.18, 10.57], "O44": [4.86, 0.98, 9.79], "O45": [3.94, 9.11, 5.83], "O46": [4.98, 6.28, 3.23], "O47": [0.95, 9.36, 3.75], "O48": [2.9, 8.11, 9.14], "O49": [2.88, 7.24, 4.4], "O50": [5.47, 6.03, 11.29], "O51": [6.28, 4.71, 4.91], "O52": [9.72, 2.86, 8.24], "O53": [4.51, 0.02, 1.01], "O54": [0.67, 8.42, 0.95], "O55": [7.76, 8.18, 4.07], "O56": [0.88, 2.35, 5.79], "O57": [3.36, 9.27, 2.07], "O58": [7.47, 6.99, 1.95], "O59": [11.11, 0.34, 1.5], "O60": [1.78, 7.71, 6.72], "O61": [3.01, 4.6, 4.2], "O62": [3.63, 1.87, 4.95], "O63": [3.06, 2.02, 7.4], "O64": [8.87, 5.54, 4.36], "O65": [5.37, 3.51, 10.48], "O66": [1.83, 4.95, 7.04], "O67": [8.08, 4.77, 0.2], "O68": [8.18, 10.69, 3.71], "O69": [2.5, 6.3, 2.16], "O70": [0.56, 1.94, 8.87], "O71": [9.82, 1.42, 10.4], "O72": [8.67, 0.18, 6.36], "O73": [10.49, 8.63, 8.75], "O74": [10.81, 3.91, 10.33], "O75": [2.63, 1.03, 11.13], "O76": [8.84, 8.62, 6.59], "O77": [10.95, 2.26, 3.45], "O78": [10.83, 11.32, 4.65], "O79": [7.52, 8.84, 11.43], "O80": [8.19, 11.25, 1.25], "O81": [11.07, 0.33, 7.19], "O82": [8.67, 1.66, 4.22], "O83": [1.79, 11.28, 5.4], "O84": [9.98, 4.26, 1.9], "O85": [8.54, 2.22, 1.32], "O86": [6.26, 2.34, 8.23], "O87": [11.47, 4.84, 3.86], "O88": [7.74, 4.32, 6.9], "O89": [2.12, 1.01, 2.9], "Si90": [3.19, 7.68, 5.93], "Si91": [7.57, 8.34, 5.68], "Si92": [10.4, 6.05, 4.17], "Si93": [11.27, 3.71, 2.73], "Si94": [9.3, 4.13, 7.3], "Si95": [10.69, 7.78, 1.45], "Si96": [8.47, 3.89, 1.51], "Si97": [5.95, 2.17, 9.79], "Si98": [3.33, 9.64, 9.08], "Si99": [4.42, 10.41, 2.42], "Si100": [5.05, 9.92, 6.68], "Si101": [5.02, 5.05, 10.07], "Si102": [3.41, 5.94, 3.43], "Si103": [0.46, 10.37, 4.87], "Si104": [4.0, 0.22, 10.91], "Si105": [8.57, 1.3, 11.39], "Si106": [2.99, 0.63, 4.18], "Si107": [10.66, 2.5, 9.55], "Si108": [9.3, 8.92, 10.45]}}, "gap_in_hse06_ev": 6.04, "gap_in_r2scan_ev": 4.88, "levels": [{"charges": "+1/0", "above_valence_edge_in_hse06_ev": 0.85, "below_conduction_edge_in_hse06_ev": 5.19, "above_valence_edge_in_r2scan_ev": 0.17, "notes_on_hse06": ["Here a carrier lies mainly on the film's atoms beyond the defect's first neighbours at charge +1, in a trap that the film has anyway or that the defect made."]}, {"charges": "0/−1", "above_valence_edge_in_hse06_ev": 5.26, "below_conduction_edge_in_hse06_ev": 0.78, "above_valence_edge_in_r2scan_ev": 4.27}, {"charges": "−1/−2", "above_valence_edge_in_hse06_ev": 4.09, "below_conduction_edge_in_hse06_ev": 1.95, "above_valence_edge_in_r2scan_ev": 3.35}, {"charges": "0/−2", "above_valence_edge_in_hse06_ev": 4.68, "below_conduction_edge_in_hse06_ev": 1.36, "above_valence_edge_in_r2scan_ev": 3.81}], "vertical_levels": [{"from_charge": "−1", "to_charge": "0", "above_valence_edge_in_hse06_ev": 1.73, "below_conduction_edge_in_hse06_ev": 4.31}, {"from_charge": "−1", "to_charge": "−2", "above_valence_edge_in_hse06_ev": 5.98, "below_conduction_edge_in_hse06_ev": 0.06}, {"from_charge": "−2", "to_charge": "−1", "above_valence_edge_in_hse06_ev": 2.38, "below_conduction_edge_in_hse06_ev": 3.66}], "u_by_charge_in_hse06_ev": {"−1": -1.17}, "states_in_hse06": [{"charge": "+1", "unpaired_electrons": 1, "carriers": "some trapped elsewhere in the film", "lowest_of_the_charges_tried_at_fermi_levels": "below 0.85 eV", "formation_energy_in_r2scan_ev": 2.36, "correction_included_in_hse06_ev": -0.06, "bonds_of_the_added_Si": "O at 1.58, O at 1.62, O at 1.67, O at 1.69 Å", "atoms_with_most_spin": [{"atom": "O66", "spin": 0.79, "from_the_added_atom_angstrom": 6.8, "bonds": "Hf at 2.15, Hf at 2.31, Hf at 2.53 Å"}, {"atom": "O25", "spin": 0.16, "from_the_added_atom_angstrom": 4.8, "bonds": "Hf at 1.96, Hf at 2.01, Hf at 2.25 Å"}], "other_minima": [{"uncorrected_energy_over_this_in_hse06_ev": 0.15, "unpaired_electrons": 1}, {"uncorrected_energy_over_this_in_hse06_ev": 1.15, "unpaired_electrons": 1, "carriers": "on or beside the defect"}], "unpaired_electrons_tried_in_either_method": [1], "starts": {"HSE06": 4, "r²SCAN": 11}, "largest_force_ev_per_angstrom": 0.02, "relaxed_positions_of_atoms_that_moved_over_0.15_angstrom": {"Hf3": [9.91, 9.81, 7.71], "Hf5": [10.44, 6.11, 9.68], "Hf7": [10.48, 1.39, 6.04], "Hf8": [7.1, 6.73, 11.41], "Hf9": [7.46, 0.16, 5.23], "Hf11": [1.04, 1.46, 1.31], "Hf12": [2.71, 6.46, 8.38], "Hf13": [11.62, 7.13, 6.96], "Hf15": [1.46, 0.95, 7.79], "O18": [6.64, 9.58, 6.12], "O20": [6.13, 5.49, 8.86], "O21": [7.12, 1.44, 10.63], "O23": [11.08, 6.72, 11.4], "O24": [10.25, 7.16, 2.69], "O25": [0.76, 6.25, 8.53], "O27": [11.49, 9.29, 6.41], "O28": [9.9, 3.44, 5.71], "O31": [2.27, 10.72, 8.53], "O34": [10.15, 5.48, 7.59], "O36": [11.13, 6.73, 5.12], "O37": [9.43, 8.7, 0.76], "O38": [0.81, 3.43, 0.95], "O39": [9.12, 9.95, 9.55], "O41": [8.69, 7.3, 10.15], "O42": [3.6, 5.07, 9.41], "O44": [4.68, 1.11, 9.8], "O45": [4.15, 9.11, 5.7], "O46": [4.93, 6.09, 3.28], "O48": [2.95, 8.14, 9.31], "O50": [5.29, 6.1, 11.2], "O52": [9.87, 2.71, 8.0], "O56": [0.85, 2.27, 6.07], "O58": [7.23, 7.05, 1.94], "O59": [11.11, 0.01, 1.69], "O60": [2.04, 7.87, 6.76], "O61": [2.83, 4.62, 4.27], "O66": [1.7, 5.28, 6.67], "O67": [7.56, 4.71, 0.28], "O70": [0.53, 2.14, 9.06], "O71": [9.72, 1.57, 10.41], "O72": [8.85, -0.01, 6.58], "O73": [10.6, 7.98, 8.45], "O74": [10.39, 4.15, 10.02], "O75": [2.49, 0.89, 11.19], "O77": [10.79, 2.28, 2.93], "O78": [10.9, 11.41, 4.85], "O79": [7.36, 8.97, 11.42], "O81": [11.19, 0.09, 7.49], "O82": [8.85, 1.55, 4.48], "O84": [9.78, 4.27, 1.53], "O85": [8.29, 2.17, 1.35], "O87": [11.35, 4.85, 3.4], "O88": [7.89, 4.27, 6.88], "O89": [2.08, 1.19, 2.92], "Si90": [3.37, 7.72, 5.86], "Si92": [10.37, 6.05, 3.89], "Si93": [11.12, 3.74, 2.26], "Si94": [9.47, 4.1, 7.15], "Si95": [10.69, 7.67, 1.2], "Si96": [8.24, 3.84, 1.44], "Si107": [10.56, 2.63, 9.53], "Si108": [8.8, 8.88, 10.67]}}, {"charge": "0", "unpaired_electrons": 0, "lowest_of_the_charges_tried_at_fermi_levels": "above 0.85 eV and below 4.68 eV", "formation_energy_in_r2scan_ev": 2.53, "bonds_of_the_added_Si": "O at 1.57, O at 1.63, O at 1.66, O at 1.70 Å", "other_minima": [{"uncorrected_energy_over_this_in_hse06_ev": 1.16, "unpaired_electrons": 0}], "unpaired_electrons_tried_in_either_method": [0], "starts": {"HSE06": 2, "r²SCAN": 15}, "largest_force_ev_per_angstrom": 0.019, "relaxed_positions_of_atoms_that_moved_over_0.15_angstrom": {"Hf3": [9.95, 9.76, 7.71], "Hf5": [10.42, 6.14, 9.74], "Hf7": [10.47, 1.39, 6.1], "Hf8": [7.05, 6.85, 11.39], "Hf9": [7.47, 0.17, 5.26], "Hf11": [1.04, 1.46, 1.27], "Hf12": [2.66, 6.35, 8.41], "Hf13": [11.69, 6.97, 7.03], "Hf15": [1.48, 0.96, 7.79], "Hf16": [9.75, 0.44, 2.86], "O20": [6.17, 5.5, 8.86], "O21": [7.18, 1.3, 10.5], "O22": [5.83, 9.9, 2.6], "O23": [10.94, 6.7, 11.53], "O24": [10.25, 7.2, 2.79], "O25": [0.75, 6.4, 8.78], "O27": [11.51, 9.27, 6.42], "O28": [9.9, 3.43, 5.75], "O34": [10.19, 5.42, 7.65], "O35": [4.0, 11.26, 3.79], "O36": [11.17, 6.63, 5.18], "O37": [9.42, 8.75, 0.84], "O38": [0.76, 3.43, 0.91], "O39": [9.25, 9.99, 9.6], "O40": [4.23, 6.66, 6.81], "O41": [8.68, 7.4, 10.17], "O42": [3.64, 4.99, 9.42], "O44": [4.69, 1.1, 9.8], "O45": [4.11, 9.11, 5.71], "O46": [4.91, 6.11, 3.31], "O48": [3.03, 8.09, 9.27], "O50": [5.28, 6.07, 11.2], "O52": [9.85, 2.68, 8.05], "O56": [0.82, 2.27, 6.1], "O58": [7.14, 7.14, 1.93], "O59": [11.22, -0.09, 1.75], "O60": [2.04, 7.86, 6.81], "O61": [2.83, 4.55, 4.2], "O65": [5.6, 3.48, 10.49], "O66": [1.72, 5.27, 6.77], "O67": [7.57, 4.89, 0.25], "O70": [0.52, 2.12, 9.08], "O71": [9.76, 1.62, 10.55], "O72": [8.85, -0.01, 6.62], "O73": [10.56, 7.93, 8.4], "O74": [10.41, 4.16, 10.05], "O75": [2.49, 0.89, 11.16], "O77": [10.74, 2.23, 2.83], "O78": [10.88, 11.38, 4.86], "O79": [7.38, 9.1, 11.43], "O80": [8.29, 11.31, 1.37], "O81": [11.21, 0.06, 7.5], "O82": [8.88, 1.54, 4.5], "O84": [9.71, 4.22, 1.51], "O85": [7.96, 2.32, 1.24], "O87": [11.3, 4.81, 3.37], "O88": [7.89, 4.27, 6.89], "O89": [2.05, 1.26, 2.91], "Si90": [3.35, 7.7, 5.9], "Si92": [10.37, 6.03, 3.94], "Si93": [11.06, 3.72, 2.21], "Si94": [9.47, 4.07, 7.2], "Si95": [10.65, 7.68, 1.29], "Si96": [8.14, 3.93, 1.4], "Si101": [5.13, 4.97, 10.02], "Si107": [10.57, 2.64, 9.58], "Si108": [8.83, 8.96, 10.71]}}, {"charge": "−1", "unpaired_electrons": 1, "carriers": "on or beside the defect", "formation_energy_in_r2scan_ev": 6.8, "correction_included_in_hse06_ev": 0.33, "bonds_of_the_added_Si": "O at 1.67, O at 1.70, O at 1.73, O at 2.02 Å", "atoms_with_most_spin": [{"atom": "Si108", "spin": 0.61}], "other_minima": [{"uncorrected_energy_over_this_in_hse06_ev": -0.09, "unpaired_electrons": 1, "carriers": "some trapped elsewhere in the film"}], "unpaired_electrons_tried_in_either_method": [1], "starts": {"HSE06": 3, "r²SCAN": 21}, "largest_force_ev_per_angstrom": 0.05, "relaxed_positions_of_atoms_that_moved_over_0.15_angstrom": {"Hf1": [7.59, 9.19, 1.95], "Hf6": [1.7, 8.13, 2.49], "Hf7": [10.65, 1.52, 5.46], "Hf8": [7.34, 6.63, 11.31], "Hf11": [1.04, 1.45, 1.44], "Hf16": [9.01, 0.76, 2.13], "Hf17": [4.94, 2.04, 6.54], "O21": [7.21, 1.18, 10.16], "O22": [5.67, 9.56, 2.21], "O23": [10.59, 6.87, 11.71], "O24": [10.87, 7.07, 3.01], "O27": [11.45, 9.41, 6.76], "O29": [6.58, 2.14, 5.22], "O30": [7.48, 4.32, 2.76], "O37": [9.54, 8.9, 1.73], "O39": [8.69, 10.6, 9.43], "O41": [8.58, 6.87, 9.69], "O44": [4.62, 1.12, 9.82], "O47": [0.99, 9.17, 4.03], "O50": [5.55, 5.9, 11.25], "O55": [7.64, 8.26, 3.96], "O57": [3.09, 9.38, 2.12], "O58": [7.28, 7.07, 1.83], "O59": [10.82, 0.5, 1.58], "O65": [5.63, 3.43, 10.39], "O68": [7.78, 10.86, 3.4], "O73": [10.04, 8.63, 8.79], "O75": [2.42, 0.95, 11.23], "O76": [8.91, 8.78, 6.33], "O77": [11.27, 2.26, 3.62], "O78": [10.92, 11.15, 4.89], "O79": [7.78, 8.7, 11.03], "O80": [8.05, 11.01, 0.81], "O82": [8.75, 1.69, 4.05], "O83": [1.9, 11.2, 5.5], "O84": [9.96, 4.04, 2.08], "O85": [8.19, 2.31, 1.28], "O86": [6.13, 2.24, 8.07], "O89": [2.08, 0.77, 2.91], "Si97": [5.93, 2.02, 9.64], "Si101": [5.12, 4.94, 10.01], "Si103": [0.56, 10.27, 5.06], "Si104": [3.84, 0.27, 10.94], "Si105": [8.55, 0.33, 10.37], "Si108": [8.51, 8.59, 9.53]}}, {"charge": "−2", "unpaired_electrons": 0, "carriers": "on or beside the defect", "lowest_of_the_charges_tried_at_fermi_levels": "above 4.68 eV", "formation_energy_in_r2scan_ev": 10.15, "correction_included_in_hse06_ev": 1.01, "bonds_of_the_added_Si": "O at 1.74, O at 1.76, O at 1.80 Å", "other_minima": [{"uncorrected_energy_over_this_in_hse06_ev": 0.26, "unpaired_electrons": 0}], "unpaired_electrons_tried_in_either_method": [0, 2], "starts": {"HSE06": 3, "r²SCAN": 28}, "largest_force_ev_per_angstrom": 0.016, "relaxed_positions_of_atoms_that_moved_over_0.15_angstrom": {"Hf1": [7.57, 9.17, 1.85], "Hf6": [1.68, 8.12, 2.49], "Hf7": [10.62, 1.45, 5.46], "Hf8": [7.34, 6.57, 11.31], "Hf11": [1.02, 1.42, 1.47], "Hf16": [8.98, 0.73, 2.11], "Hf17": [4.94, 2.03, 6.55], "O21": [7.21, 1.32, 10.23], "O22": [5.66, 9.54, 2.16], "O23": [10.54, 6.92, 11.68], "O24": [10.87, 7.06, 2.98], "O25": [0.49, 6.69, 8.83], "O27": [11.45, 9.42, 6.76], "O30": [7.46, 4.34, 2.79], "O33": [4.75, 9.85, 8.21], "O34": [10.1, 5.49, 7.85], "O37": [9.54, 8.93, 1.75], "O39": [8.83, 11.0, 9.33], "O41": [8.48, 6.67, 9.61], "O44": [4.62, 1.1, 9.82], "O47": [1.0, 9.14, 4.04], "O52": [9.64, 2.96, 8.39], "O55": [7.6, 8.27, 3.92], "O57": [3.08, 9.36, 2.12], "O58": [7.29, 7.05, 1.82], "O59": [10.82, 0.47, 1.62], "O65": [5.54, 3.44, 10.42], "O68": [7.74, 10.86, 3.36], "O71": [9.82, 1.55, 10.54], "O72": [8.72, 0.18, 6.19], "O73": [10.0, 8.48, 8.75], "O74": [10.93, 3.99, 10.38], "O75": [2.41, 0.96, 11.23], "O76": [8.96, 8.79, 6.22], "O77": [11.31, 2.23, 3.65], "O78": [10.97, 11.15, 4.83], "O79": [7.79, 8.59, 10.93], "O80": [8.05, 11.02, 0.75], "O82": [8.76, 1.68, 4.05], "O83": [1.92, 11.18, 5.49], "O84": [9.93, 3.94, 2.1], "O85": [8.05, 2.28, 1.36], "O86": [6.1, 2.28, 8.1], "O89": [2.12, 0.75, 2.9], "Si91": [7.58, 8.41, 5.54], "Si93": [11.34, 3.64, 2.84], "Si97": [5.91, 2.06, 9.67], "Si103": [0.56, 10.25, 5.07], "Si104": [3.82, 0.27, 10.94], "Si105": [8.59, 0.5, 10.37], "Si108": [8.28, 8.36, 9.26]}}]}